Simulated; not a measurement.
{"formula": "V3WSe8", "space_group": "Cm", "property": "piezoelectric response", "method": {"name": "r²SCAN+U+rVV10 (U = 1 eV on V and 3 eV on W), from the Berry phases and stresses of strained cells, the Born charges and the vibrations at Γ, at 0 K, with those charges from Berry phases, and with the electronic permittivity in PBEsol+U (U = 2.4 eV on V and 6.2 eV on W), in its magnetic order", "program": "dft", "known_error": "In our tests of r²SCAN on three crystals like wurtzite, d₃₃ was 2 to 20% from the measured one, and a soft crystal's coefficients, or those whose electrons' and atoms' parts largely cancel, can be much further off; none of those tests was on a magnet or was in r²SCAN+U+rVV10."}, "notes": ["The coefficients are the independent ones of one domain, in Voigt's notation, with x along a and y in the plane of a and b. e is for a held strain, and d for a free crystal. Both change sign in the inverted crystal.", "The values leave out spin–orbit coupling.", "The remaining notes are on the crystal's structure and ground state.", "r²SCAN+rVV10 can choose the wrong magnetic order, or give one to a crystal that really has none."], "caution": "The crystal's structure or ground state is in some doubt; see the notes after the results.", "values": {"largest_longitudinal_e_C_per_m2": 0.84, "largest_longitudinal_d_pC_per_N": 6.5, "largest_shear_d_pC_per_N": 12.2, "size_of_hydrostatic_d_pC_per_N": 5.6, "largest_longitudinal_g_mV_m_per_N": 36.7, "largest_thickness_coupling_k2_percent": 1.6, "largest_shear_thickness_coupling_k2_percent": 3.1, "largest_clamped_film_e31f_C_per_m2": 0.86, "largest_harvesting_figure_GPa": 2.9, "e_C_per_m2": {"e11": 0.11, "e12": -0.01, "e13": -0.12, "e15": 0.03, "e24": -0.58, "e26": 0.14, "e31": 0.06, "e32": 0.08, "e33": 0.82, "e35": -0.08}, "d_pC_per_N": {"d11": 3.1, "d12": 0.0, "d13": -1.1, "d15": 1.0, "d24": -11.8, "d26": 3.2, "d31": -0.1, "d32": -1.1, "d33": 6.5, "d35": -0.5}, "elastic_constants_GPa": {"C11": 40.9, "C12": 13.0, "C13": 13.0, "C22": 136, "C23": 35.5, "C33": 133, "C44": 46.7, "C55": 13.6, "C66": 13.9, "C15": 0.7, "C25": -6.6, "C35": -11.9, "C46": -8.1}}, "structure": {"cell": {"a": 12.991, "b": 3.32, "c": 11.542, "beta": 98.62}, "sites": [["V", "2a", 0, 0, 0], ["V", "2a", 0.0006, 0, 0.5057], ["V", "2a", 0.5, 0, 0.2512], ["W", "2a", 0.5004, 0, 0.7443], ["Se", "2a", 0.1225, 0, 0.3556], ["Se", "2a", 0.1263, 0, 0.8549], ["Se", "2a", 0.3736, 0, 0.5577], ["Se", "2a", 0.3769, 0, 0.0639], ["Se", "2a", 0.6234, 0, 0.1054], ["Se", "2a", 0.6279, 0, 0.601], ["Se", "2a", 0.8743, 0, 0.8119], ["Se", "2a", 0.878, 0, 0.3147]], "relaxed_in": "r²SCAN+rVV10", "starting_structure": "a guess, made by putting other elements into another crystal's structure, and relaxing or resizing it with learned potentials"}, "ground_state": {"method": "r²SCAN+rVV10", "program": "dft", "energy_above_hull_meV_per_atom": 21, "magnetic_order": "antiferromagnetic"}, "notes_on_the_results": {"notes": ["In r²SCAN+rVV10 the gap is under 0.3 eV, so the crystal was relaxed again in r²SCAN+U+rVV10, with a U of 1 eV on V and 3 eV on W. These results are for that crystal, and the structure that is given is the one from which it began. The new cell is 1.5% larger, and its gap on the k-mesh is 0.49 eV.", "Perturbation theory here doesn't take r²SCAN with spin, so the electronic permittivity, on which k² and g rest in part, is PBEsol+U's. HSE06 gave no electronic permittivity. The response to a field didn't converge with the k-points of our usual mesh, and no finer one was run. So PBEsol stood in for HSE06, with a U of 2.4 eV on V and 6.2 eV on W. In our tests PBEsol+U's value was 8 to 34% above HSE06's in seven magnets, and 81% in one with a narrow gap, so it doesn't compare well with another crystal's in HSE06.", "The longitudinal e is largest in size along c, which is (x, y, z) = (−0.15, 0.00, 0.99), at +0.84 C/m². Of that, +0.82 comes from the electrons with the atoms held, and +0.02 from the atoms' shifts.", "A plate's most nearly longitudinal thickness vibration has a coupling k² of up to 1.6%, with the plate's normal along (x, y, z) = (−0.06, 0.00, 1.00). Along it, the static permittivity with the cell held is 36.8, and the stiffness against stretching is 135 GPa. A shear thickness vibration's k² is up to 3.1%, with the normal along b. Its motion is along (x, y, z) = (−0.23, 0.00, 0.97), with an e of 0.60 C/m² in size and a stiffness at zero field of 48.6 GPa. The static permittivity along that normal is 25.4.", "In a film that its substrate holds in the plane, the transverse coefficient e₃₁,f, which is the charge on its faces for a stretch in the plane, is up to 0.86 C/m² in size, with the film's normal along (x, y, z) = (−0.13, 0.83, 0.55). With that normal, e₃₁,f is +0.86 C/m² for a stretch along (x, y, z) = (−0.13, −0.56, 0.82), against +0.05 for one across that. Of the +0.86, +0.77 comes from the electrons with the atoms held, and +0.09 from the atoms' shifts. The harvesting figure e₃₁,f²/ε is up to 2.9 GPa, with the normal along (x, y, z) = (−0.19, 0.84, 0.51), where e₃₁,f is 0.85 C/m² in size and the film's relative permittivity is 28.6.", "In size, the largest longitudinal d is 6.5 pC/N, along (x, y, z) = (−0.09, 0.00, 1.00). The largest voltage coefficient g of a plate with electrodes on its faces, which is d over the free crystal's permittivity, both along its normal, is 36.7 mV m/N, along (x, y, z) = (0.99, 0.00, 0.13). The largest shear coefficient of any cut is 12.2 pC/N in size, with the field along b, and the shear in a plane that contains the field. The hydrostatic coefficient, which is the polarisation that an equal pressure on all sides gives, is 5.6 pC/N in size.", "For comparison, the crystal was relaxed again and calculated wholly in PBEsol, with a U of 2.4 eV on V and 6.2 eV on W, without dispersion forces. Against the new cell's, its volume there is 1.1% smaller. Its gap on the k-mesh is then 0.31 eV. That gives a largest longitudinal e of 1.67 C/m² and d of 13.6 pC/N. That relaxation, and any run in PBEsol with phonons or Berry phases, count in this record's times, but not in its values.", "The remaining notes are on the crystal's structure and ground state.", "Calculated moments can open a gap as narrow as this crystal's in one that is really a metal, as r²SCAN's do in TaSe₂, though a real gap may also be wider."]}, "run_times": {"this_property": ["r²SCAN+U+rVV10 single point, 4 runs (24 atoms, spin-polarised): from 12 s (20 k-points, light settings) to 50 s (160 k-points) on 16 vCPUs, summing to 1.9 min.", "r²SCAN+U+rVV10 relaxation, 2 runs (24 atoms, spin-polarised): 63 s (40 k-points, 7 steps) and 2.1 min (96 k-points, 2 steps) on 16 vCPUs (Intel Xeon).", "r²SCAN+U+rVV10 search for the lowest filling of the orbitals (24 atoms, 10 k-points, spin-polarised, light settings): 7.5 min on 4 vCPUs (Intel Xeon).", "r²SCAN+U+rVV10 single point with band energies, 3 runs (24 atoms, 96 k-points, spin-polarised): from 83 s (bands at 15 k-points) to 4.0 min (bands at 68 k-points) on 16 vCPUs (Intel Xeon), summing to 9.5 min.", "r²SCAN+U+rVV10 finite-difference Γ-point phonons with their ground state (24 atoms, 96 k-points, spin-polarised): 1.8 h on 16 vCPUs (Intel Xeon).", "r²SCAN+U+rVV10 single point with Berry-phase polarisation, 26 runs (24 atoms, spin-polarised): from 2.9 min to 15 min (both of those: 363 k-points) on 16 vCPUs, summing to 2.9 h.", "r²SCAN+U+rVV10 single point with Berry-phase polarisation, 32 runs (24 atoms, spin-polarised): from 2.8 min (363 k-points) to 17 min (784 k-points) on 32 vCPUs, summing to 3.8 h.", "HSE06 single point (24 atoms, 20 k-points, spin-polarised): 24 min on 16 vCPUs (AMD EPYC).", "HSE06 DFPT permittivity and Born charges with their ground state (24 atoms, 20 k-points, spin-polarised): 6.7 h on 32 vCPUs (Intel Xeon).", "PBEsol+U single point, 8 runs (24 atoms, spin-polarised): from 10 s to 91 s (both of those: 40 k-points) on 16 vCPUs, summing to 6.1 min.", "PBEsol+U single point, 12 runs (24 atoms, 20 k-points, spin-polarised, light settings): 33 to 75 s each on 4 vCPUs, summing to 11 min.", "PBEsol+U search for the lowest filling of the orbitals (24 atoms, 10 k-points, spin-polarised, light settings): 2.4 min on 16 vCPUs (Intel Xeon).", "PBEsol+U search for the lowest filling of the orbitals, 2 runs (24 atoms, 10 k-points, spin-polarised, light settings): 83 s to 2.2 min each on 4 vCPUs (Intel Xeon).", "PBEsol+U single point with band energies, 7 runs (24 atoms, 96 k-points, spin-polarised): from 73 s (bands at 69 k-points) to 3.6 min (bands at 98 k-points) on 16 vCPUs, summing to 16 min.", "PBEsol+U DFPT permittivity and Born charges with their ground state (24 atoms, 96 k-points, further k-points of its own for the field's response, spin-polarised): 17 min on 16 vCPUs (Intel Xeon).", "PBEsol+U relaxation, 2 runs (24 atoms, spin-polarised): 60 s (40 k-points, 7 steps) and 65 s (96 k-points, 2 steps) on 16 vCPUs (Intel Xeon).", "PBEsol+U DFPT Γ-point phonons, permittivity and Born charges with their ground state (24 atoms, 96 k-points, further k-points of its own for the field's response, spin-polarised): 89 min on 16 vCPUs (Intel Xeon).", "PBEsol+U single point with Berry-phase polarisation, 9 runs (24 atoms, 784 k-points, spin-polarised): 4.8 to 13 min each on 32 vCPUs (Intel Xeon), summing to 79 min.", "Together these used 500 vCPU-hours."]}}